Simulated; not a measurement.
{"formula": "PdP2O6", "space_group": "Pmna", "property": "effective masses", "method": {"name": "r²SCAN without spin–orbit coupling or phonons, as the bare bands' conductivity masses, averaged over each edge's carriers at 300 K", "program": "The DFT code and BoltzTraP2 26.3.1"}, "notes": ["A carrier's mass is the harmonic mean over directions.", "The distance to the next band is the least at one k-point, among the states within 0.1 eV of the edge.", "Values are capped at 50 mₑ. A heavier mass is only rough, and the interpolation's noise can make it far too light.", "Coordinates of k are in the reciprocal axes of the conventional cell.", "The remaining notes are on the crystal's structure and ground state.", "In our tests on compounds of Rh, Ir, Pd, Pt or Au with oxygen or a halogen, the gap in r²SCAN was typically 30 to 50% narrower than HSE06's, which may itself be too wide."], "caution": "Some of these results are doubtful; see the notes after them.", "structure": {"cell": {"a": 12.495, "b": 4.582, "c": 4.271}, "sites": [["Pd", "2a", 0, 0, 0], ["P", "4f", 0.1722, 0.5, 0], ["O", "4g", 0.25, 0.3523, 0.25], ["O", "8i", 0.1135, 0.2642, 0.8287]], "relaxed_in": "r²SCAN", "starting_structure": "a measured one from the Crystallography Open Database"}, "values": {"electron_mass_mₑ": 6.5, "electron_masses_by_direction_mₑ": {"along a": 4.3, "along b": 5.0, "along c": 37}, "electron_density_of_states_mass_mₑ": 9.3, "effective_density_of_conduction_states_at_300_K_per_cm3": 7.1e+20, "conduction_bottom_at": "Γ", "distance_to_the_next_conduction_band_eV": 0.0, "hole_mass_mₑ": 6.7, "hole_masses_by_direction_mₑ": {"along b": 4.1, "along c": 4.9, "along a": "over 50"}, "hole_density_of_states_mass_mₑ": 12, "effective_density_of_valence_states_at_300_K_per_cm3": 1.1e+21, "valence_top_at": "zone-boundary point k = (0.5, 0.5, 0.5)", "distance_to_the_next_valence_band_eV": 0.0}, "ground_state": {"method": "r²SCAN", "program": "dft", "energy_above_hull_meV_per_atom": 0, "magnetic_order": "none"}, "notes_on_the_results": {"notes": ["Holes, whose edge lies at the zone-boundary point k = (0.5, 0.5, 0.5): 4.09 mₑ along b, 4.92 along c and 490 along a, with a harmonic mean of 6.67. Their density-of-states mass, with all bands and valleys, is 12.2 mₑ. Two bands meet at the edge.", "The gap of these bands, 2.21 eV, is well under HSE06's with spin–orbit coupling, 3.92, so their edges may be other states than the real ones, or have other shapes."], "on_the_method": {"known_error": "We have no test on bands as narrow as its electrons' and holes', whose masses depend strongly on the functional, and whose real carriers often hop as small polarons."}}, "run_times": {"this_property": ["r²SCAN single point with band energies, 5 runs (18 atoms, 40 k-points): from 4 s (bands at 54 k-points) to 28 s (bands at 320 k-points) on 16 vCPUs, summing to 70 s.", "r²SCAN single point with band energies (18 atoms, 40 k-points, bands at 1 k-point): 13 s on 4 vCPUs (Intel Xeon).", "BoltzTraP2, band interpolation and Boltzmann transport (18 atoms, 8 bands, 354 irreducible k-points): 6 s on 4 vCPUs (Intel Xeon).", "Together these used 20 vCPU-minutes."]}}